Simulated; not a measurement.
{"formula": "WMoSe4", "space_group": "P-6m2", "property": "relaxed structure and formation energy", "method": {"name": "r²SCAN+rVV10", "program": "our DFT code", "known_error": "On layered crystals in our tests, it missed measured formation enthalpies by 0.08 eV per atom and volumes by 1.9% on average. Its competing phases and elements may have used one too. Put on one zero, their energies agreed within 0.13 meV per atom in nine of ten, but about one magnetic run in fifty ended in another state."}, "notes": ["DFT took every step of the relaxation. No distortion of lower symmetry was looked for, except any that an order of spins or orbitals brings, so the crystal may be unstable against one.", "The values with spin–orbit coupling rest on a further run, with no atom moved. All the others leave it out. In our tests on six compounds, our DFT code and VASP differed by 0.01 eV per atom on average in the coupling's effect on the formation energy.", "The hull is built from a list of measured and predicted phases of these elements, in the same method. Most of those were relaxed by a learned potential and then loosely by DFT, which in a few left the potential's cell as it was.", "In our tests the cohesive energies of 22 transition metals missed by 0.4 eV per atom on average, and a compound carries its elements' errors in proportion.", "A label such as Se1 counts that element's sites, in the structure's order.", "Through its 6 Se, W shares edges with 6 W. Through its 6 Se, Mo shares edges with 6 Mo.", "The formation energy is relative to bcc W, bcc Mo and trigonal Se."], "caution": "Some of these results are doubtful; see the notes after them.", "values": {"formation_energy_eV_per_atom": -0.683, "energy_above_hull_meV_per_atom": 3, "cohesive_energy_eV_per_atom": 4.88, "band_gap_eV": 1.03, "gap_is_direct": false, "least_direct_gap_eV": 1.32, "density_g_per_cm3": 7.97, "volume_Å3_per_atom": 20.69, "magnetic_order": "none", "formation_energy_with_spin_orbit_eV_per_atom": -0.669, "band_gap_with_spin_orbit_eV": 0.96, "least_direct_gap_with_spin_orbit_eV": 1.05, "dimensions_of_bonding": 2, "is_polar": false, "nearest_neighbours_Å": {"Mo–Se": 2.53, "W–Se": 2.53}, "neighbours": {"W": "6 Se at 2.53 Å and 6 W at 3.31 Å [WSe₆ trigonal prism]", "Mo": "6 Se at 2.53 Å and 6 Mo at 3.31 Å [MoSe₆ trigonal prism]", "Se1": "3 W at 2.53 Å", "Se2": "3 Mo at 2.53 Å"}, "lowest_mixture_of_other_formulas": [{"formula": "W2MoSe6", "space_group": "Cmcm", "share_of_atoms": 0.75, "formation_energy_eV_per_atom": -0.663, "structure_is_from": "our own calculations"}, {"formula": "MoSe2", "space_group": "R3m", "share_of_atoms": 0.25, "formation_energy_eV_per_atom": -0.754, "structure_is_from": "the Materials Project"}], "energy_above_that_mixture_meV_per_atom": 3}, "measured": ["Measured on Mo0.5W0.5Se2 (monolayer, P63/mmc): optical gap 1.57 eV (monolayer, 300 K, photoluminescence).", "Measured on Mo0.5W0.5Se2 (monolayer, P63/mmc): optical gap 1.63 eV (monolayer, 12 K, photoluminescence).", "Measured on MoWSe4 (alloy, P63/mmc): smallest direct gap 1.6 eV (80 K, reflectance).", "Measured on MoWSe4 (alloy, P63/mmc): smallest direct gap 1.56 eV (optical absorption at room temperature)."], "structure": {"cell": {"a": 3.305, "c": 13.125}, "sites": [["W", "1a", 0, 0, 0], ["Mo", "1d", "1/3", "2/3", 0.5], ["Se", "2h", "1/3", "2/3", 0.1267], ["Se", "2i", "2/3", "1/3", 0.3737]], "relaxed_in": "r²SCAN+rVV10", "before_relaxation": {"source": "a calculated one from the Open Quantum Materials Database", "space_group": "Amm2", "cell": {"a": 16.243, "b": 3.316, "c": 5.744}, "sites": [["W", "2a", 0, 0, 0], ["Mo", "2b", 0.5, 0, 0.4993], ["Se", "4c", 0.1037, 0, 0.6667], ["Se", "4c", 0.3969, 0, 0.166]]}}, "notes_on_the_results": {"notes": ["The crystal's relaxation began in space group Amm2 with 6 atoms in the primitive cell, and ended within 0.03 Å of the higher symmetry of space group P-6m2.", "The strongest bonds, judged by their lengths, form layers, and the shortest contact between those is Se–Se at 3.76 Å.", "No moments survive from a start with parallel spins.", "The band gap is indirect, from Γ to a point near k = (0.19, 0.18, 0). The least direct gap lies at H. Here k is in the reciprocal axes of the conventional cell.", "At its size, the gap in r²SCAN+rVV10 is typically 20 to 40% too narrow, by our tests, and can be under half the real one."]}, "run_times": {"relaxation_and_ground_state": ["The learned potential PET-MAD, first guess at the structure, which DFT may not use (6 atoms): 13 s on 4 vCPUs (Intel Xeon).", "Our DFT code, r²SCAN+rVV10 single point, 3 runs (6 atoms): from 4 s (48 k-points) to 14 s (60 k-points, spin-polarised) on 4 vCPUs (AMD EPYC), summing to 32 s.", "Our DFT code, r²SCAN+rVV10 relaxation, 5 runs (6 atoms): from 12 s (48 k-points, 6 steps) to 20 s (64 k-points, 8 steps) on 4 vCPUs (AMD EPYC), summing to 76 s.", "Our DFT code, r²SCAN+rVV10 relaxation, 2 runs (6 atoms, 363 k-points, 4 steps): 7 to 10 s each on 16 vCPUs (AMD EPYC).", "Our DFT code, r²SCAN+rVV10 single point with band energies, 3 runs (6 atoms, 96 k-points): from 8 s (bands at 37 k-points) to 13 s (bands at 131 k-points) on 4 vCPUs (AMD EPYC), summing to 30 s.", "Our DFT code, r²SCAN+rVV10+SOC single point with band energies (6 atoms, 48 k-points, bands at 11 k-points): 14 s on 4 vCPUs (AMD EPYC).", "Together these used 16 vCPU-minutes."]}}